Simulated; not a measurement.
{"formula": "CaLaBi6", "space_group": "P4/mmm", "property": "surface energy and work function", "of": {"face": "(1 0 0)", "terminations": ["4 Bi, with CaLaBi2 at 2.46 Å beneath it as cut", "CaLaBi2, with 4 Bi at 2.46 Å beneath it as cut"]}, "method": {"name": "r²SCAN+rVV10 on a slab", "program": "dft", "known_error": "In our r²SCAN tests, work functions were 0.2 eV too low on average and up to 0.7 (37 faces of 16 crystals), and five elements' mean surface energies within 21% of measurement; compounds' are untested."}, "notes": ["The surface stress is rough: in our test on one face of a metal, it went from 0.8 to 1.9 N/m with the mesh and the thickness.", "The cut breaks 16.2 Bi–Bi (3.49 to 3.55 Å), 8.1 Ca–Bi (3.49 Å) and 8.1 La–Bi (3.49 to 3.55 Å) bonds per nm², for the two new faces together.", "The slab's two sides differ, so its energy and stress are their means, and any pair of numbers is in the order of the terminations.", "The slab is bare and stoichiometric. A learned potential (PET-OMat) chose its cut and starting positions, from which r²SCAN+rVV10 relaxed it, with its middle held. A reconstruction may have been missed, and no other thickness was tried.", "The values leave out spin–orbit coupling."], "values": {"mean_surface_energy_J_per_m2": 0.62, "work_function_eV": [4.43, 3.61], "mean_tensile_surface_stress_averaged_over_directions_N_per_m": 1.3, "outer_atoms_move_out_from_slab_middle_A": [{"Bi": -0.03}, {"Ca": -0.25, "La": -0.4, "Bi": 0.04}]}, "structure": {"cell": {"a": 4.929, "c": 10.043}, "sites": [["Ca", "1a", 0, 0, 0], ["La", "1b", 0, 0, 0.5], ["Bi", "1c", 0.5, 0.5, 0], ["Bi", "1d", 0.5, 0.5, 0.5], ["Bi", "4i", 0, 0.5, 0.2458]], "relaxed_in": "r²SCAN+rVV10", "starting_structure": "a calculated one from the Alexandria database", "slab": {"atoms": 24, "thickness_A": 14.8, "surface_cell": {"a": 4.93, "b": 10.04, "gamma": 90.0}}}, "ground_state": {"method": "r²SCAN+rVV10", "program": "dft", "energy_above_hull_meV_per_atom": 39, "magnetic_order": "none"}, "notes_on_the_results": {"notes": ["Another cut of this face gives 0.68 J/m², as the mean of its two sides.", "The remaining notes are on the crystal's structure and ground state.", "Spin–orbit coupling takes the ground state's density of states at the Fermi level from 0.48 to 0.60 per eV per atom."]}, "run_times": {"this_property": ["The learned potential PET-OMat, first guess at the structure, which DFT may not use (8 atoms): 8 s on 4 vCPUs (AMD EPYC).", "The learned potential PET-OMat, screening and relaxations of candidate slabs, 3 runs (at most 112 atoms): from 25 s (1 face) to 2.9 min (13 faces) on 16 vCPUs (AMD EPYC), summing to 3.8 min.", "r²SCAN+rVV10 relaxation in a fixed cell, 6 runs (cell with vacuum): from 21 s (16 atoms, 64 k-points, 4 steps) to 2.8 min (32 atoms, 36 k-points, 6 steps) on 16 vCPUs, summing to 7.8 min.", "r²SCAN+rVV10 single point, 11 runs: from 9 s (8 atoms, 847 k-points) to 65 s (32 atoms, 40 k-points, cell with vacuum) on 16 vCPUs, summing to 6.6 min.", "Together these used 4.9 vCPU-hours.", "These runs were for 6 cuts of its faces together."]}}